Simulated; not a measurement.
{"formula": "WMoSe2S2", "space_group": "P-6m2", "property": "Bader charges", "method": {"name": "r²SCAN+rVV10, with Bader's analysis of the density", "program": "our DFT code", "known_error": "In our tests on over 100 crystals, our DFT code's and VASP's mean charges of an element differed by 0.01 e in the median, and by about 0.3 e at most, in perchlorates, where our DFT code's match a calculation with all the electrons."}, "notes": ["A Bader charge is not an oxidation state: in a salt it's usually smaller, and in an alloy it also counts how the atoms share the space.", "Our own script averages the atoms' charges, and gives any maximum of the density on a bond between two like atoms of a non-metal or metalloid to those atoms.", "The values leave out spin–orbit coupling."], "caution": "The crystal's structure or ground state is in some doubt; see the notes after the results.", "values": {"mean_charges_e": {"W": 1.48, "Mo": 1.03, "Se": -0.51, "S": -0.74}, "mean_basin_volumes_Å3": {"W": 13.0, "Mo": 13.4, "Se": 23.3, "S": 21.4}}, "structure": {"cell": {"a": 3.232, "c": 12.814}, "sites": [["W", "1a", 0, 0, 0], ["Mo", "1d", "1/3", "2/3", 0.5], ["Se", "2g", 0, 0, 0.3687], ["S", "2h", "1/3", "2/3", 0.1204]], "relaxed_in": "r²SCAN+rVV10", "starting_structure": "a calculated one from the Alexandria database"}, "ground_state": {"method": "r²SCAN+rVV10", "program": "our DFT code", "energy_above_hull_meV_per_atom": 13, "magnetic_order": "none"}, "notes_on_the_results": {"notes": ["The remaining notes are on the crystal's structure and ground state.", "At its size, the gap in r²SCAN+rVV10 is typically 20 to 40% too narrow, by our tests, and can be under half the real one."]}, "run_times": {"this_property": ["Our DFT code, r²SCAN+rVV10 single point with Bader charges (6 atoms, 432 k-points): 17 s on 4 vCPUs (Intel Xeon)."]}}